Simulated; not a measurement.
{"formula": "Sc5Re24", "space_group": "I-43m", "property": "plasma frequency and Fermi velocity", "method": {"name": "r²SCAN", "program": "The DFT code and BoltzTraP2 26.3.1", "known_error": "In our tests on 28 metals, its plasma frequencies missed the measured ones by 13% in the median and were mostly too high, most of all in the magnets Fe and FeSn, at 1.7 and 2.6 times the measured."}, "notes": ["BoltzTraP2 interpolated the bands from 145 irreducible k-points. The sums over the Fermi surface are at 300 K, without spin–orbit coupling. The plasma frequency is Drude's, unscreened. All electrons are taken to have one mean free path λ, which isn't calculated. Correlations that make electrons heavier are left out."], "values": {"plasma_frequency_eV": 1.66, "rms_fermi_velocity_1e5_m_per_s": 1.86, "resistivity_times_mean_free_path_1e-16_ohm_m2": 36.0}, "structure": {"cell": {"a": 9.693}, "sites": [["Sc", "2a", 0, 0, 0], ["Sc", "8c", 0.1837, 0.1837, 0.1837], ["Re", "24g", 0.0927, 0.0927, 0.715], ["Re", "24g", 0.1398, 0.1398, 0.4631]], "relaxed_in": "r²SCAN", "starting_structure": "a measured one from the Crystallography Open Database"}, "ground_state": {"method": "r²SCAN", "program": "dft", "energy_above_hull_meV_per_atom": 0, "magnetic_order": "none"}, "notes_on_the_results": {"notes": ["On their own k-mesh, these sums have 0.48 states per eV and atom at the Fermi level."]}, "run_times": {"this_property": ["r²SCAN single point with band energies, 7 runs (29 atoms, 5×5×5 k-mesh): from 17 s (bands at 16 k-points) to 5.9 min (bands at 320 k-points) on 16 vCPUs, summing to 18 min.", "BoltzTraP2, band interpolation and Boltzmann transport, 4 runs (29 atoms, 13 bands): from 3 s (16 irreducible k-points) to 6 s (145 irreducible k-points) on 4 vCPUs (AMD EPYC), summing to 18 s.", "Together these used 4.7 vCPU-hours."]}}